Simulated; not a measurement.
{"formula": "MoFeAs", "space_group": "Pnma", "property": "electric field gradients and quadrupole couplings", "method": {"name": "r²SCAN", "program": "dft", "known_error": "In our tests on 74 crystals, none a known magnet or with a U, 83 quadrupole couplings lay typically 10% from the measured ones, but small ones can be far off, and in four salts with nearly degenerate d orbitals Fe's Mössbauer splittings were mostly 1.6 to 3 times too large."}, "notes": ["The gradients are for atoms at rest. Vzz is the tensor's principal value of largest size. A coupling is the size of eQVzz/h, for the isotope's tabulated quadrupole moment Q (Stone, IAEA, INDC(NDS)-0833, 2021).", "The gradients are those of the magnetic state, whose order, uneven filling of the orbitals or slight distortion can give a site a gradient or an asymmetry that the structure's symmetry forbids. Where it makes a site's atoms differ, the largest is given. An NQR line leaves out the hyperfine field of that order, which would split it.", "The remaining notes are on the crystal's structure and ground state.", "r²SCAN puts the magnetic metals Cr, Fe and Co too low in energy beside many of their compounds, so one that has been made can seem unstable, most of all where that element is among its competing phases.", "r²SCAN can give a metal moments that are too large, or that the real one lacks, and can choose the wrong order."], "caution": "Some of these results are doubtful; see the notes after them.", "structure": {"cell": {"a": 6.019, "b": 3.913, "c": 6.92}, "sites": [["Mo", "4c", 0.0158, 0.25, 0.1864], ["Fe", "4c", 0.1399, 0.25, 0.5617], ["As", "4c", 0.2606, 0.25, 0.8847]], "relaxed_in": "r²SCAN", "starting_structure": "a calculated one from the Alexandria database"}, "values": {"sites": {"Mo": {"Vzz_1e21_V_per_m2": -5.21, "asymmetry": 0.16, "isotope": "95Mo", "quadrupole_coupling_size_MHz": 2.77, "highest_NQR_line_MHz": 0.828}, "Fe": {"Vzz_1e21_V_per_m2": 2.0, "asymmetry": 0.35}, "As": {"Vzz_1e21_V_per_m2": -1.68, "asymmetry": 0.4, "Vzz_axis": "towards a neighbouring Fe", "isotope": "75As", "quadrupole_coupling_size_MHz": 12.6, "highest_NQR_line_MHz": 6.48}}}, "ground_state": {"method": "r²SCAN", "program": "dft", "energy_above_hull_meV_per_atom": 197, "magnetic_order": "antiferromagnetic"}, "notes_on_the_results": {"notes": ["By Löwdin's projections, As's p orbital along the axis of Vzz holds 1.23 electrons, and the two across it 1.24 each on average. These counts move charge from anions to cations, so they compare only between sites with like neighbours, and to about 0.03 electron. In our tests an imbalance of under 0.2 electron followed the gradient poorly.", "At Mo and Fe, a coarser mesh of k-points may change the gradient by up to a quarter, or by 0.04 × 10²¹ V/m² where it is small."]}, "run_times": {"this_property": ["r²SCAN single point with electric field gradients, 2 runs (12 atoms, spin-polarised): 2.9 min (540 k-points) and 3.9 min (1,120 k-points) on 16 vCPUs (Intel Xeon).", "r²SCAN single point (12 atoms, 600 k-points, spin-polarised): 3.0 min on 16 vCPUs (Intel Xeon).", "Together these used 2.6 vCPU-hours."]}}